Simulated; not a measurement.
{"formula": "Rb2Ce2PuS6", "space_group": "C2/m", "property": "electric field gradients and quadrupole couplings", "method": {"name": "r²SCAN+rVV10", "program": "dft", "known_error": "In our tests on 74 crystals, none a known magnet or with a U, 83 quadrupole couplings lay typically 10% from the measured ones, but small ones can be far off, and in four salts with nearly degenerate d orbitals Fe's Mössbauer splittings were mostly 1.6 to 3 times too large."}, "notes": ["The gradients are for atoms at rest. Vzz is the tensor's principal value of largest size. A coupling is the size of eQVzz/h, for the isotope's tabulated quadrupole moment Q (Stone, IAEA, INDC(NDS)-0833, 2021). A site's number counts its element's sites in the structure's order.", "Spin–orbit coupling is left out, which can move the gradients at and beside Ce and Pu. In our tests it moved some heavy elements' by next to nothing, and Bi's in Bi₂Se₃ by over half.", "The gradients are those of the magnetic state, whose order, uneven filling of the orbitals or slight distortion can give a site a gradient or an asymmetry that the structure's symmetry forbids. Where it makes a site's atoms differ, the largest is given. An NQR line leaves out the hyperfine field of that order, which would split it.", "The remaining notes are on the crystal's structure and ground state.", "One compound that might be among its lowest competing phases, CePu₂S₅ (structure by analogy, space group Pna2_1, with 32 atoms in its primitive cell), went uncalculated, so the energy above the hull may be too low.", "r²SCAN leaves the 4f electron of trivalent Ce at the Fermi level, which can make an insulator a metal. A partly filled 4f shell has several states in r²SCAN, and a calculation can end in one that is up to 0.1 eV per atom above the lowest.", "A partly filled 5f shell has several states in r²SCAN, and a calculation can end in one that is up to 0.1 eV per atom above the lowest, with another gap and another ranking of the magnetic orders.", "r²SCAN+rVV10 can give a metal moments that are too large, or that the real one lacks, and can choose the wrong order."], "caution": "The crystal's structure or ground state is in some doubt; see the notes after the results.", "structure": {"cell": {"a": 7.15, "b": 12.422, "c": 8.042, "beta": 107.28}, "sites": [["Rb", "4g", 0, 0.1668, 0], ["Ce", "4h", 0, 0.3341, 0.5], ["Pu", "2c", 0, 0, 0.5], ["S", "4i", 0.2664, 0, 0.3104], ["S", "8j", 0.2275, 0.1678, 0.6893]], "relaxed_in": "r²SCAN+rVV10", "starting_structure": "a calculated one from the Alexandria database"}, "values": {"sites": {"Rb": {"Vzz_1e21_V_per_m2": -4.71, "asymmetry": 0.01, "Vzz_axis": "at 43° to its shortest bond (to S)", "isotope": "87Rb", "quadrupole_coupling_size_MHz": 15.2, "highest_NQR_line_MHz": 7.61}, "Ce": {"Vzz_1e21_V_per_m2": null}, "Pu": {"Vzz_1e21_V_per_m2": null}, "S1": {"Vzz_1e21_V_per_m2": null}, "S2": {"Vzz_1e21_V_per_m2": null}}}, "ground_state": {"method": "r²SCAN+rVV10", "program": "dft", "energy_above_hull_meV_per_atom": 23, "magnetic_order": "ferromagnetic", "kind_of_order_is_decided_in_this_method": false}, "notes_on_the_results": {"notes": ["In 10²¹ V/m², Vzz comes out as +7.29 (asymmetry 0.19) at Ce and −21.0 (asymmetry 0.45) at Pu. That isn't given as a value, since the f shell may be partly filled, and this calculation can't be relied on for which of its orbitals are filled.", "In 10²¹ V/m², Vzz comes out as −0.58 (asymmetry 0.51) at S1 and +1.02 (asymmetry 0.63) at S2. That isn't given as a value, since it changes much with the k-points.", "The remaining notes are on the crystal's structure and ground state.", "The ground state's moments on plutonium are the spins alone, without the orbital moments that spin–orbit coupling brings. The real moments on plutonium, and their order, may be quite different, or they may vanish.", "The magnetic order is undecided, since the lowest states are too close to rank with confidence.", "The ground state's Fermi level lies less than 0.1 eV below a gap of about 0.5 eV, with 1 hole between them for every 11 atoms. r²SCAN puts the filled 5f levels of plutonium too high and the empty ones too low, which can close a gap, and then makes its magnetic order unreliable."]}, "run_times": {"this_property": ["r²SCAN+rVV10 single point with electric field gradients, 2 runs (11 atoms, spin-polarised): 4.1 min (294 k-points) and 15 min (567 k-points) on 16 vCPUs (Intel Xeon)."]}}